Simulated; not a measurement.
{"formula": "Pb2Cu7(AsO4)6", "space_group": "P-1", "property": "relaxed structure and formation energy", "method": {"name": "r²SCAN+U (U = 3 eV on Cu)", "program": "our DFT code", "known_error": "On oxides, oxysalts and halides of mono- and divalent Cu in our tests, each left out of the fit of its elements' energies, it missed measured formation enthalpies by 0.02 eV per atom on average. Its competing phases and elements may have used any of our builds. Put on one zero, their energies agreed within 0.13 meV per atom in nine of ten, but about one magnetic run in fifty ended in another state."}, "notes": ["A learned potential took the relaxation's first steps, and DFT finished it. No distortion of lower symmetry was looked for, except any that an order of spins or orbitals brings, so the crystal may be unstable against one.", "The values with spin–orbit coupling rest on a further run, with no atom moved and the spins started along c. All the others leave it out. In our tests on six compounds, our DFT code and VASP differed by 0.01 eV per atom on average in the coupling's effect on the formation energy.", "The hull is built from a list of measured and predicted phases of these elements, in the same method. Most of those were relaxed by a learned potential and then loosely by DFT, which in a few left the potential's cell as it was.", "The energies of the metals with a U, and of O₂, F₂ and Cl₂, each have a shift that is fitted to measured formation enthalpies.", "A label such as Cu1 counts that element's sites, in the structure's order.", "The formation energy is relative to fcc Pb, Cu's fitted energy, black As (not its usual form) and O₂'s fitted energy.", "Our list of phases has no other structure of this formula, so none was compared.", "In our tests on ten oxides and oxychlorides of divalent Cu, the gap in r²SCAN with a U missed measured ones by 0.4 eV on average, and was from 1.0 too narrow to 0.4 too wide.", "r²SCAN+U can choose the wrong magnetic order, or give one to a crystal that really has none.", "Where Cu is beyond divalent, the gap and the moments can be false: r²SCAN with a U gave both to LaCuO₃, whose films are paramagnetic metals (Wang et al., arXiv:2504.07369, 2025)."], "caution": "Some of these results are doubtful; see the notes after them.", "values": {"formation_energy_eV_per_atom": -1.27, "energy_above_hull_meV_per_atom": 0, "band_gap_eV": 1.93, "gap_is_direct": false, "least_direct_gap_eV": 2.0, "density_g_per_cm3": 5.77, "volume_Å3_per_atom": 12.49, "magnetic_order": "ferrimagnetic", "kind_of_order_is_decided_in_this_method": true, "net_moment_μB_per_formula_unit": 1.0, "formation_energy_with_spin_orbit_eV_per_atom": -1.251, "band_gap_with_spin_orbit_eV": 1.92, "dimensions_of_bonding": 3, "is_polar": false, "nearest_neighbours_Å": {"As–O": 1.67, "Cu–O": 1.92, "Pb–O": 2.48}, "neighbours": {"Pb": "8 O at 2.48 to 3.01 Å", "Cu1": "6 O (2 at 1.97, 2 at 1.98 and 2 at 2.54 Å)", "Cu2": "4 O (2 at 1.92 and 2 at 1.95 Å) [CuO₄ square]", "Cu3": "6 O (2 at 1.94, 2 at 1.98 and 2 at 2.74 Å) [CuO₄ square, angles 86 to 94°]", "Cu4 and Cu5": "5 O at 1.92 to 2.16 Å [distorted CuO₅ trigonal bipyramid]", "As1, As2 and As3": "4 O at 1.67 to 1.72 Å [AsO₄ tetrahedron, angles 103 to 117°]", "O1, O3, O10 and O12": "1 As at 1.67 to 1.70 Å, 1 Cu at 1.92 to 1.98 Å (As–O–Cu 111 to 127°) and 1 Pb at 2.53 to 2.83 Å", "O2, O4, O7 and O11": "1 As at 1.70 to 1.72 Å and 2 Cu at 1.94 to 2.10 Å", "O5": "1 As at 1.68 Å, 2 Cu at 2.09 and 2.74 Å and 1 Pb at 2.69 Å", "O6": "1 As at 1.71 Å, 2 Cu at 1.95 and 2.16 Å and 1 Pb at 3.01 Å", "O8": "1 As at 1.68 Å and 2 Pb at 2.48 and 2.50 Å", "O9": "1 As at 1.68 Å and 2 Cu at 2.07 and 2.54 Å"}, "shortest_distances_of_other_pairs_Å": {"Cu–Cu": 2.98, "Pb–Cu": 3.74, "Pb–Pb": 3.88}, "lowest_mixture_of_other_formulas": [{"formula": "Cu3(AsO4)2", "space_group": "P2_1/c", "share_of_atoms": 0.778, "formation_energy_eV_per_atom": -1.177, "structure_is_from": "the Materials Project"}, {"formula": "Pb3(AsO4)2", "space_group": "P2_1/c", "share_of_atoms": 0.222, "formation_energy_eV_per_atom": -1.544, "structure_is_from": "the Materials Project"}], "energy_above_that_mixture_meV_per_atom": -11}, "structure": {"cell": {"a": 5.163, "b": 8.375, "c": 11.283, "alpha": 90.31, "beta": 90.32, "gamma": 92.96}, "sites": [["Pb", "2i", 0.4979, 0.5379, 0.3304], ["Cu", "1a", 0, 0, 0], ["Cu", "1e", 0.5, 0.5, 0], ["Cu", "1f", 0.5, 0, 0.5], ["Cu", "2i", 0.0143, 0.7216, 0.8353], ["Cu", "2i", 0.036, 0.0825, 0.6779], ["As", "2i", 0.0251, 0.6603, 0.1155], ["As", "2i", 0.0318, 0.73, 0.5524], ["As", "2i", 0.4863, 0.0827, 0.2192], ["O", "2i", 0.1131, 0.3385, 0.3212], ["O", "2i", 0.1201, 0.7808, 0.9998], ["O", "2i", 0.1257, 0.7452, 0.2432], ["O", "2i", 0.1814, 0.9155, 0.5798], ["O", "2i", 0.191, 0.2454, 0.5544], ["O", "2i", 0.1958, 0.4918, 0.1025], ["O", "2i", 0.2371, 0.0978, 0.1218], ["O", "2i", 0.265, 0.6076, 0.5135], ["O", "2i", 0.2832, 0.0424, 0.818], ["O", "2i", 0.2933, 0.3933, 0.8782], ["O", "2i", 0.3322, 0.0214, 0.3474], ["O", "2i", 0.3747, 0.7284, 0.7748]], "relaxed_in": "r²SCAN+U (U = 3 eV on Cu)", "before_relaxation": {"source": "a calculated one from the Materials Project", "space_group": "P-1", "cell": {"a": 5.245, "b": 8.505, "c": 11.431, "alpha": 90.57, "beta": 90.86, "gamma": 93.26}, "sites": [["Pb", "2i", 0.4986, 0.5388, 0.3316], ["Cu", "1a", 0, 0, 0], ["Cu", "1e", 0.5, 0.5, 0], ["Cu", "1f", 0.5, 0, 0.5], ["Cu", "2i", 0.0185, 0.7171, 0.8341], ["Cu", "2i", 0.0325, 0.0796, 0.6806], ["As", "2i", 0.0242, 0.6597, 0.1146], ["As", "2i", 0.0344, 0.7298, 0.552], ["As", "2i", 0.4846, 0.0798, 0.2206], ["O", "2i", 0.1115, 0.34, 0.3214], ["O", "2i", 0.1163, 0.7824, 0.9982], ["O", "2i", 0.127, 0.7449, 0.2441], ["O", "2i", 0.1858, 0.9182, 0.5817], ["O", "2i", 0.1902, 0.2481, 0.5559], ["O", "2i", 0.1974, 0.4905, 0.1012], ["O", "2i", 0.2314, 0.0978, 0.1229], ["O", "2i", 0.2696, 0.6078, 0.5139], ["O", "2i", 0.2898, 0.0497, 0.8153], ["O", "2i", 0.2957, 0.3967, 0.8767], ["O", "2i", 0.3272, 0.0196, 0.3504], ["O", "2i", 0.3746, 0.7299, 0.7748]]}}, "notes_on_the_results": {"notes": ["Through its 8 O, Pb shares edges with 1 Pb, 2 Cu and 1 As, and corners with 4 Cu and 6 As. Through its 4 to 6 O, each Cu shares edges with 0 to 2 Pb and 0 to 2 Cu, and corners with 0 to 2 Pb, 1 to 2 Cu (Cu–O–Cu 107 to 126°) and 4 to 6 As. Through its 4 O, As1 shares an edge with 1 Pb, and corners with 1 Pb and 6 Cu. Through its 4 O, As2 shares corners with 4 Pb and 5 Cu. Through its 4 O, As3 shares corners with 1 Pb and 7 Cu.", "The relaxed crystal is itself among the listed phases, one from the Materials Project, and the Materials Project or the COD lists a sample in its space group.", "Occupations of the d shells' natural orbitals, out of 1 for each spin, with U = 3 eV on Cu: Cu1, majority 1.00 × 3, 0.99 × 2 and minority 1.00 × 3, 0.99, 0.28; Cu2, majority 1.00 × 3, 0.99, 0.98 and minority 1.00 × 2, 0.99, 0.98, 0.32; Cu3, majority 1.00 × 2, 0.99 × 3 and minority 1.00 × 2, 0.99, 0.98, 0.31; Cu4, majority 1.00 × 3, 0.99 × 2 and minority 1.00 × 2, 0.99 × 2, 0.29. Other sites are left out.", "The electrons with a U may settle in several states, and this is the lowest that a search found in this cell.", "The band gap is indirect, from the zone-boundary point k = (0, 0.5, −0.5) to Γ. Both edges of the gap belong to the majority spin. The least direct gap within one spin lies at a point near k = (0.06, −0.27, 0.44). Here k is in the reciprocal axes of the conventional cell."]}, "run_times": {"relaxation_and_ground_state": ["The learned potential PET-MAD, first guess at the structure, which DFT may not use (39 atoms): 16 s on 4 vCPUs (AMD EPYC).", "Our DFT code, r²SCAN+U single point, 66 runs: from 11 s (39 atoms, 20 k-points, light settings) to 1.9 min (78 atoms, 48 k-points, spin-polarised) on 16 vCPUs (AMD EPYC), summing to 34 min.", "Our DFT code, r²SCAN+U search for the lowest filling of the orbitals, 2 runs (39 atoms, 6 k-points, spin-polarised, light settings): 56 s to 5.9 min each on 4 vCPUs (AMD EPYC).", "Our DFT code, r²SCAN+U relaxation (39 atoms, 20 k-points, spin-polarised, 7 steps): 55 s on 16 vCPUs (AMD EPYC).", "Our DFT code, r²SCAN+U single point with band energies, 4 runs (39 atoms, spin-polarised): from 24 s (12 k-points, bands at 17 k-points) to 2.8 min (96 k-points, bands at 82 k-points) on 16 vCPUs (AMD EPYC), summing to 6.2 min.", "Our DFT code, r²SCAN+U+SOC single point with band energies (39 atoms, 12 k-points, bands at 17 k-points): 71 s on 16 vCPUs (AMD EPYC).", "Together these used 12 vCPU-hours."]}}